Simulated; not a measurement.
{"formula": "Ti3Ta2Nb2", "space_group": "C2/m", "property": "plasma frequency and Fermi velocity", "method": {"name": "r²SCAN", "program": "The DFT code and BoltzTraP2 26.3.1", "known_error": "In our tests on 28 metals, its plasma frequencies missed the measured ones by 13% in the median and were mostly too high, most of all in the magnets Fe and FeSn, at 1.7 and 2.6 times the measured."}, "notes": ["BoltzTraP2 interpolated the bands from 10110 irreducible k-points. The sums over the Fermi surface are at 300 K, without spin–orbit coupling. The plasma frequency is Drude's, unscreened. All electrons are taken to have one mean free path λ, which isn't calculated. Correlations that make electrons heavier are left out.", "These are the figures of the magnetic order that is given, and can change much with that order.", "The remaining notes are on the crystal's structure and ground state.", "r²SCAN can give a metal moments that are too large, or that the real one lacks, and can choose the wrong order."], "caution": "The crystal's structure or ground state is in some doubt; see the notes after the results.", "structure": {"cell": {"a": 10.304, "b": 3.302, "c": 7.4, "beta": 98.82}, "sites": [["Ti", "2a", 0, 0, 0], ["Ti", "4i", 0.2838, 0, 0.8558], ["Ta", "4i", 0.4348, 0, 0.2886], ["Nb", "4i", 0.1463, 0, 0.4318]], "relaxed_in": "r²SCAN", "starting_structure": "a calculated one from the Alexandria database"}, "values": {"plasma_frequency_eV": 3.89, "rms_fermi_velocity_1e5_m_per_s": 2.91, "resistivity_times_mean_free_path_1e-16_ohm_m2": 10.2, "lowest_plasma_frequency_eV": 3.01, "highest_plasma_frequency_eV": 5.01, "resistivity_times_mean_free_path_along_best_axis_1e-16_ohm_m2": 6.33, "resistivity_times_mean_free_path_along_worst_axis_1e-16_ohm_m2": 16.6}, "ground_state": {"method": "r²SCAN", "program": "dft", "energy_above_hull_meV_per_atom": 55, "magnetic_order": "antiferromagnetic"}, "notes_on_the_results": {"notes": ["The plasma frequency is 5.01 eV along b, 3.37 at 18° from a and 3.01 at 18° from the normal to the ab plane, with a root mean square of 3.89. On their own k-mesh, these sums have 1.21 states per eV and atom at the Fermi level.", "The resistivity times λ is 6.33 × 10⁻¹⁶ Ω m² along b, 13.2 at 7° from [10−1] and 16.6 at 26° from the normal to the ab plane, with a harmonic mean of 10.2.", "The remaining notes are on the crystal's structure and ground state.", "In its magnetic order, a distortion strains the crystal by up to 1.3%, which is averaged out in the structure that is given."]}, "run_times": {"this_property": ["r²SCAN single point with band energies, 36 runs (14 atoms, 432 k-points, spin-polarised): from 56 s (bands at 515 k-points) to 2.8 min (bands at 505 k-points) on 16 vCPUs, summing to 51 min.", "BoltzTraP2, band interpolation and Boltzmann transport, 3 runs (14 atoms): from 6 s (30 bands, 158 irreducible k-points) to 12 s (32 bands, 1,216 irreducible k-points) on 4 vCPUs (AMD EPYC), summing to 25 s.", "BoltzTraP2, band interpolation and Boltzmann transport, 2 runs (14 atoms, 32 bands): 45 s (3,602 irreducible k-points) and 4.4 min (10,110 irreducible k-points) on 32 vCPUs.", "Together these used 16 vCPU-hours."]}}